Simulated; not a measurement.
{"formula": "Bi2TeS2", "space_group": "R3m", "property": "a calculation that gave no result", "of": {"calculation": "a switching path"}, "method": {"name": "a switching path, for the crystal as relaxed in r²SCAN+rVV10", "program": "The DFT code for the ground state"}, "notes": ["The remaining notes are on the crystal's structure and ground state.", "The ground state's two gaps alone don't show whether spin–orbit coupling has inverted the bands.", "Without spin–orbit coupling, the gap in r²SCAN+rVV10 of a compound of Pb, Bi or Po can be far wider than the real one, as it is in PbTe and Bi₂Te₃.", "With spin–orbit coupling a gap in r²SCAN+rVV10 is usually too narrow, unless the bands are inverted, so it needn't be nearer the real one than the gap without."], "structure": {"cell": {"a": 4.135, "c": 29.173}, "sites": [["Bi", "3a", 0, 0, 0], ["Bi", "3a", 0, 0, 0.2097], ["Te", "3a", 0, 0, 0.3957], ["S", "3a", 0, 0, 0.6035], ["S", "3a", 0, 0, 0.829]], "relaxed_in": "r²SCAN+rVV10", "starting_structure": "a calculated one, made by putting other elements into a structure from the Materials Project or the Crystallography Open Database and relaxing it with the learned potential PET-OMat"}, "ground_state": {"method": "r²SCAN+rVV10", "program": "dft", "energy_above_hull_meV_per_atom": 21, "magnetic_order": "none"}, "notes_on_the_results": {"notes": ["The polarisation would be the change from a reference, a non-polar structure halfway to the reversed crystal, and each one that DFT was given couldn't be relaxed, or changed too far as it relaxed. The search found only far references, which take a large shear, or a shift of over 1.2 Å for some atom or 0.56 Å as a root mean square. A real crystal may well not switch by so long a route. Of three far references that were found, DFT was given only the one that a learned potential, PET-OMat, chose after relaxing each itself. No value here is the potential's."]}, "run_times": {"this_calculation": ["The learned potential PET-OMat, screening of polarisation-switching paths (5 atoms, 3 paths): 12 s on 4 vCPUs (AMD EPYC).", "r²SCAN+rVV10 relaxation, 3 runs (5 atoms): from 18 s (140 k-points, 17 steps) to 56 s (660 k-points, 10 steps) on 16 vCPUs (Intel Xeon), summing to 92 s.", "Together these used 25 vCPU-minutes."]}}